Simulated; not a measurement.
{"formula": "Sr5YTe6", "space_group": "C2/m", "property": "electric field gradients and quadrupole couplings", "method": {"name": "r²SCAN+rVV10", "program": "dft", "known_error": "In our tests on 74 crystals, 83 quadrupole couplings of various elements lay typically 10% from the measured ones, and within 25% four times in five, though small ones can be far off."}, "notes": ["The gradients are for atoms at rest. Vzz is the tensor's principal value of largest size. A coupling is the size of eQVzz/h, for the isotope's tabulated quadrupole moment Q (Stone, IAEA, INDC(NDS)-0833, 2021). A site's number counts its element's sites in the structure's order.", "Spin–orbit coupling is left out, which can move the gradients at and beside Te. In our tests it moved some heavy elements' by next to nothing, and Bi's in Bi₂Se₃ by over half."], "caution": "Some of these results are doubtful; see the notes after them.", "structure": {"cell": {"a": 8.03, "b": 13.891, "c": 8.027, "beta": 109.47}, "sites": [["Sr", "2a", 0, 0, 0], ["Sr", "4g", 0, 0.3293, 0], ["Sr", "4h", 0, 0.1656, 0.5], ["Y", "2d", 0, 0.5, 0.5], ["Te", "4i", 0.2621, 0, 0.7438], ["Te", "8j", 0.2404, 0.3399, 0.7411]], "relaxed_in": "r²SCAN+rVV10", "starting_structure": "a calculated one from the Alexandria database"}, "values": {"sites": {"Sr1": {"Vzz_1e21_V_per_m2": 2.78, "asymmetry": 0.26, "Vzz_axis": "towards a neighbouring Te", "isotope": "87Sr", "quadrupole_coupling_size_MHz": 20.5, "highest_NQR_line_MHz": 3.4}, "Sr2": {"Vzz_1e21_V_per_m2": -1.33, "asymmetry": 0.07, "Vzz_axis": "towards a neighbouring Te", "isotope": "87Sr", "quadrupole_coupling_size_MHz": 9.84, "highest_NQR_line_MHz": 1.64}, "Sr3": {"Vzz_1e21_V_per_m2": 0.32, "asymmetry": 0.18, "Vzz_axis": "at 55° to its shortest bond (to Te)", "isotope": "87Sr", "quadrupole_coupling_size_MHz": 2.34, "highest_NQR_line_MHz": 0.389}, "Y": {"Vzz_1e21_V_per_m2": 0.13, "asymmetry": 0.79}, "Te1": {"Vzz_1e21_V_per_m2": 6.02, "asymmetry": 0.35}, "Te2": {"Vzz_1e21_V_per_m2": 5.8, "asymmetry": 0.21}}}, "ground_state": {"method": "r²SCAN+rVV10", "program": "dft", "energy_above_hull_meV_per_atom": 29, "magnetic_order": "none"}, "notes_on_the_results": {"notes": ["At Y, Te1 and Te2, a coarser mesh of k-points may change the gradient by up to a quarter, or by 0.04 × 10²¹ V/m² where it is small.", "The remaining notes are on the crystal's structure and ground state.", "The ground state's Fermi level lies about 0.6 eV above a gap of about 1.8 eV, with 1 electron between them for every 12 atoms."]}, "run_times": {"this_property": ["r²SCAN+rVV10 single point with electric field gradients, 2 runs (12 atoms): 23 s (6×6×6 k-mesh) and 35 s (8×8×8 k-mesh) on 16 vCPUs (AMD EPYC)."]}}